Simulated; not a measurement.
{"formula": "C31H34Co3O6P3", "space_group": "P1", "property": "spin–orbit splittings at the band edges", "method": {"name": "r²SCAN with spin–orbit coupling", "program": "dft", "known_error": "In our tests on 11 semiconductors with no atom heavier than tellurium, r²SCAN's split-off energies were typically 5% under the measured ones (in Carrier and Wei, arXiv:cond-mat/0403409), while its gaps are usually too narrow, and its spin splittings have had only one test against measurement (Sakano et al., arXiv:1205.3005)."}, "notes": ["The bands, and so the gap, were made self-consistent with spin–orbit coupling, with no atom moved.", "Coordinates of k are in the reciprocal axes of the conventional cell.", "The remaining notes are on the crystal's structure and ground state.", "In a crystal of molecules, the gap in r²SCAN+rVV10 was typically 35 to 45% narrower than by G₀W₀ in our tests."], "caution": "The crystal's structure or ground state is in some doubt; see the notes after the results.", "structure": {"cell": {"a": 9.81, "b": 10.08, "c": 10.166, "alpha": 113.28, "beta": 114.48, "gamma": 95.73}, "sites": [["Co", "1a", 0.0081, 0.0091, 0.002], ["Co", "1a", 0.0593, 0.8212, 0.0933], ["Co", "1a", 0.9051, 0.978, 0.1708], ["H", "1a", 0.0081, 0.377, 0.7435], ["H", "1a", 0.0306, 0.3689, 0.016], ["H", "1a", 0.0365, 0.5242, 0.1829], ["H", "1a", 0.0867, 0.1605, 0.7758], ["H", "1a", 0.1352, 0.9894, 0.7338], ["H", "1a", 0.1772, 0.5429, 0.8689], ["H", "1a", 0.1985, 0.5359, 0.1474], ["H", "1a", 0.1976, 0.6983, 0.4394], ["H", "1a", 0.2697, 0.5132, 0.5403], ["H", "1a", 0.3341, 0.9734, 0.627], ["H", "1a", 0.3352, 0.2253, 0.5956], ["H", "1a", 0.4262, 0.5201, 0.3351], ["H", "1a", 0.4611, 0.2945, 0.4545], ["H", "1a", 0.4719, 0.6047, 0.827], ["H", "1a", 0.4785, 0.7454, 0.1201], ["H", "1a", 0.4828, 0.0406, 0.1727], ["H", "1a", 0.5348, 0.0668, 0.9165], ["H", "1a", 0.4912, 0.318, 0.8971], ["H", "1a", 0.5683, 0.366, 0.219], ["H", "1a", 0.5675, 0.7792, 0.5664], ["H", "1a", 0.6252, 0.6647, 0.0935], ["H", "1a", 0.6483, 0.1685, 0.2062], ["H", "1a", 0.6566, 0.0326, 0.72], ["H", "1a", 0.6738, 0.8108, 0.2884], ["H", "1a", 0.6724, 0.1037, 0.3496], ["H", "1a", 0.7027, 0.0383, 0.5705], ["H", "1a", 0.7389, 0.45, 0.6101], ["H", "1a", 0.7577, 0.7513, 0.8472], ["H", "1a", 0.7705, 0.4709, 0.0536], ["H", "1a", 0.8086, 0.188, 0.779], ["H", "1a", 0.8592, 0.4696, 0.3462], ["H", "1a", 0.9822, 0.003, 0.5715], ["H", "1a", 1.0029, 0.7296, 0.5789], ["H", "1a", 1.0042, 0.5394, 0.7143], ["C", "1a", 0.0383, 0.0366, 0.7025], ["C", "1a", 0.0485, 0.501, 0.8058], ["C", "1a", 0.0702, 0.4927, 0.0879], ["C", "1a", 0.1299, 0.8696, 0.9665], ["C", "1a", 0.1736, 0.1618, 0.0875], ["C", "1a", 0.252, 0.8613, 0.246], ["C", "1a", 0.2874, 0.7376, 0.5655], ["C", "1a", 0.3274, 0.6347, 0.6224], ["C", "1a", 0.3634, 0.8929, 0.6718], ["C", "1a", 0.4417, 0.6868, 0.7852], ["C", "1a", 0.4769, 0.9453, 0.8349], ["C", "1a", 0.4581, 0.2941, 0.6649], ["C", "1a", 0.5158, 0.8426, 0.8937], ["C", "1a", 0.5287, 0.3328, 0.5857], ["C", "1a", 0.5521, 0.5665, 0.3874], ["C", "1a", 0.5457, 0.3461, 0.8338], ["C", "1a", 0.6033, 0.7691, 0.1559], ["C", "1a", 0.6097, 0.0711, 0.2187], ["C", "1a", 0.6328, 0.4793, 0.3233], ["C", "1a", 0.6327, 0.7128, 0.5191], ["C", "1a", 0.6864, 0.4209, 0.6742], ["C", "1a", 0.7038, 0.4337, 0.9226], ["C", "1a", 0.7521, 0.0654, 0.6994], ["C", "1a", 0.7765, 0.4703, 0.8432], ["C", "1a", 0.7955, 0.5378, 0.3946], ["C", "1a", 0.7953, 0.7744, 0.5879], ["C", "1a", 0.8644, 0.8364, 0.9586], ["C", "1a", 0.8766, 0.6846, 0.5267], ["C", "1a", 0.8942, 0.1228, 0.0861], ["C", "1a", 0.973, 0.8343, 0.2369], ["C", "1a", 0.9905, 0.1309, 0.3699], ["P", "1a", 0.6632, 0.9128, 0.108], ["P", "1a", 0.8973, 0.9698, 0.7533], ["P", "1a", 0.9858, 0.5784, 0.9577], ["O", "1a", 0.0437, 0.2377, 0.4973], ["O", "1a", 0.2072, 0.8409, 0.9033], ["O", "1a", 0.2865, 0.2545, 0.1336], ["O", "1a", 0.3798, 0.8864, 0.3441], ["O", "1a", 0.8461, 0.2264, 0.0955], ["O", "1a", 0.971, 0.7817, 0.3207]], "relaxed_in": "r²SCAN+rVV10", "starting_structure": "a measured one from the Crystallography Open Database"}, "values": {"r²SCAN_gap_without_the_coupling_eV": 2.42, "r²SCAN_gap_with_the_coupling_eV": 2.41, "valence_top_at": "near k = (0.5, 0.17, −0.5)", "conduction_bottom_at": "near k = (−0.33, 0.33, 0.25)", "valence_spin_splitting_meV": 5, "valence_spin_splitting_coefficient_α_eV_Å": "under 0.05", "conduction_spin_splitting_meV": 0}, "ground_state": {"method": "r²SCAN+rVV10", "program": "dft", "energy_above_hull_meV_per_atom": 220, "magnetic_order": "none"}, "notes_on_the_results": {"notes": ["Without the coupling, neither edge is a threefold level that lies clear of the other bands, so no split-off energy is given.", "Spins at the valence edge: the band's two branches lie 5.0 meV apart. The edge lies 0.119 Å⁻¹ from the zone-boundary point k = (0.5, 0, −0.5), where time reversal makes them meet, and 2.0 meV higher than the band there. Near that point they have no splitting that is linear in k, or one with a coefficient under 0.05 eV Å. The fit gives about 0.041, which is too small to be resolved here.", "Spins at the conduction edge: the band's two branches lie within 1 meV of each other. The edge is a valley away from the k-points at which time reversal makes them meet, so it has no linear coefficient.", "The remaining notes are on the crystal's structure and ground state.", "The crystal's relaxation moved far from the starting structure.", "Its volume ends 7% smaller than in the measured structure from which it began. The calculation leaves out thermal and zero-point expansion."]}, "run_times": {"this_property": ["r²SCAN single point, 2 runs (77 atoms): 23 s (18 k-points) and 61 s (4×4×4 k-mesh) on 16 vCPUs (AMD EPYC).", "r²SCAN single point with band energies, 2 runs (77 atoms, 18 k-points): 69 s (bands at 68 k-points) and 70 s (bands at 46 k-points) on 16 vCPUs (AMD EPYC).", "r²SCAN+SOC single point with band energies (77 atoms, 18 k-points, with a search for the band edges over many further k-points): 6.0 min on 16 vCPUs (Intel Xeon).", "Together these used 2.6 vCPU-hours."]}}